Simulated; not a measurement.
{"formula": "BaIn2SnBi2", "space_group": "Pmc2_1", "property": "Bader charges", "method": {"name": "r²SCAN+rVV10, with Bader's analysis of the density", "program": "our DFT code", "known_error": "In our tests on over 100 crystals, our DFT code's and VASP's mean charges of an element differed by 0.01 e in the median, and by about 0.3 e at most, in perchlorates, where our DFT code's match a calculation with all the electrons."}, "notes": ["Sites are numbered by element in the order of the structure's list, and are given only where an element's atoms differ by 0.05 e or more.", "A Bader charge is not an oxidation state: in a salt it's usually smaller, and in an alloy it also counts how the atoms share the space.", "Our own script averages the atoms' charges, and gives any maximum of the density on a bond between two like atoms of a non-metal or metalloid to those atoms.", "Electrons between the atoms, as in an electride, count as an atom's unless the density has a maximum there.", "The values leave out spin–orbit coupling."], "values": {"mean_charges_e": {"Ba": 1.21, "In": 0.1, "Sn": -0.24, "Bi": -0.59}, "charges_of_unlike_sites_e": {"Bi1": -0.41, "Bi2": -0.77}, "mean_basin_volumes_Å3": {"Ba": 29.6, "In": 31.2, "Sn": 33.6, "Bi": 37.8}}, "structure": {"cell": {"a": 5.052, "b": 9.857, "c": 8.081}, "sites": [["Ba", "2a", 0, 0.0925, 0], ["In", "2a", 0, 0.3346, 0.3234], ["In", "2b", 0.5, 0.4176, 0.0427], ["Sn", "2b", 0.5, 0.182, 0.6893], ["Bi", "2a", 0, 0.3685, 0.693], ["Bi", "2b", 0.5, 0.1326, 0.3105]], "relaxed_in": "r²SCAN+rVV10", "starting_structure": "a calculated one from the Alexandria database"}, "ground_state": {"method": "r²SCAN+rVV10", "program": "our DFT code", "energy_above_hull_meV_per_atom": 154, "magnetic_order": "none"}, "run_times": {"this_property": ["Our DFT code, r²SCAN+rVV10 single point with Bader charges (12 atoms, 240 k-points): 15 s on 16 vCPUs (AMD EPYC)."]}}